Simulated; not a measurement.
{"step": "Co(PF3)4* → Co(PF3)3* + PF3*", "face": "Co(0001)", "about": "Part of a network of reactions for the thermal atomic layer deposition of Co on itself. The slab was cut from the crystal at rev-vdW-DF2's lattice (a = 2.478, c = 4.003 Å), and is 6.0 Å thick, with its lowest 50% of atoms held. It's a magnet in rev-vdW-DF2, with up to 1.7 μB on an atom, and the learned potentials that proposed its structures take no spin. In rev-vdW-DF2's tests of this slab with Cl, CO and an adatom, a finer k-mesh than the energies' moved an energy of adsorption by up to 0.02 eV (1.2%), a wider cell (where the site was the same) by 0.01 eV (0.7%), and more held layers by 0.02 eV (0.9%), where the percentages are of those energies' mean size. r²SCAN+rVV10 makes the clean slab a stronger magnet than rev-vdW-DF2 does (1.80 μB an atom against 1.67), and can stand apart on it: counted from CH₄ and H₂, it puts a C atom 0.67 eV higher, against at most 0.13 on the pure metals without spin.", "method": "Plane-wave PAW DFT in our DFT code. rev-vdW-DF2 made the structures and vibrations, from starts that learned potentials proposed, and r²SCAN+rVV10, optB88-vdW and RPBE are single points on those structures. optB88-vdW is close kin to rev-vdW-DF2, so their agreement shows little, and RPBE has no dispersion, so it binds large fragments too weakly. A star marks what is adsorbed. Each fragment is alone in its cell on a clean face, where a film that grows is crowded and rough. Energies are electronic, with no zero-point energy unless they say so. The slab is Co100, with its lowest 50 atoms held, in a cell of 1.33 nm² by 25 Å, with a dipole correction. Its k-mesh is 2×2 shifted for structures and 2×2 shifted for energies, which are extrapolated from a Gaussian smearing of 0.2 eV. Each energy had a search for lower electronic states. rev-vdW-DF2's also tested for a magnet, and the other methods have spin only where it found one. Wavenumbers are with the slab held still, so by the reduced mass the stretch of a bond to one of its atoms is too low, by up to about half where that atom is much the lighter. Reactants and products are each at their lowest found, and apart, from runs that aren't among those timed here. Atoms count as bonded within 1.22 times the sum of their covalent radii plus 0.1 Å, and hollows of different stacking aren't told apart.", "search": "The learned potential PET-MAD began 18 scans and 40 guesses with the bonds half made, and refined the lowest, which it also tried at 24 other places. Another learned potential climbed from 32 copies of the lowest tops. DFT tried 2 of the lowest paths, and a lower one may exist. Moves between sites and conformers are taken to be faster than the step. One calculator jumped between all these structures, which is the likely cause of any warning on its trajectory's energy.", "known_errors": ["Against 15 barriers of small molecules on Ru, Rh, Ir and NiAl, derived from measurements (three are those of functionals that match molecular beams, one of them RPBE), the mean absolute error was 0.41 eV (46% of the mean size) in rev-vdW-DF2, 0.50 (55%) in r²SCAN+rVV10, 0.35 (39%) in optB88-vdW and 0.16 (18%) in RPBE. On average rev-vdW-DF2 put the 7 from the gas 0.56 eV (77%) too low, the 5 splittings on the surface 0.29 eV (31%) too low and the 3 recombinations 0.28 eV (22%) too high. In rev-vdW-DF2, 29 differences between them of over 0.2 eV (0.87 on average) were 58% off, and 86% had the right sign. So rev-vdW-DF2 missed our pass mark (0.2 eV and 25%, with differences under 50% off and 85% right in sign). RPBE met it. Trends between faces are barely tested. No measured case had a halogen, a precursor or a large ligand, or was on Mo or a silicide.", "In all 26 whole reactions that were checked against tabulated enthalpies (of metal halides, carbonyls and RuO₄), all four methods put the way from the gaseous precursor to the film too far uphill, by a mean 1.6 to 1.9 eV a molecule (47% to 57% of the mean size). Their spread doesn't show this error, and how it's shared among the steps is unknown.", "A random 162 steps were searched again on PET-MAD alone, about three times as hard and from another seed. In rev-vdW-DF2 its top was over 0.1 eV lower (about 14% of a typical barrier) in 24, and that much higher in 11. Only 10 of the lower ones were converged saddles that lead to the products, and those were at most 0.5 eV lower.", "As a test of the program alone, VASP made r²SCAN+rVV10 single points on the same structures for 1099 steps of smaller fragments without spin. Its barriers differed from our DFT code's by a mean 0.004 eV (0.6% of their mean size), and by at most 0.03."], "outcome": "The top is a saddle that was converged on DFT's forces, with a negative curvature along its mode. DFT relaxations from its two sides gave the structures before and after it. Those could stop at 0.05 eV/Å, so either may be a shelf and no true minimum.", "top_above_the_reactants_eV": {"rev-vdW-DF2": 0.55, "r²SCAN+rVV10": 0.74, "optB88-vdW": 0.6, "RPBE": 0.78, "range": "0.23 eV, 34% of their mean size (0.19 eV without RPBE)"}, "reaction_energy_eV": {"rev-vdW-DF2": -1.74, "r²SCAN+rVV10": -1.83, "optB88-vdW": -1.69, "RPBE": -1.85, "range": "0.16 eV, 9% of their mean size (0.14 eV without RPBE)", "signs": "agree"}, "rates": {"about": "By transition-state theory, at kT/h over the highest in free energy of the top and the two sides, with no tunnelling, diffusion or count of equivalent paths. Where two fragments meet, a constant is per site, and is to be multiplied by both coverages. The adsorbate's atoms vibrate harmonically on a rigid slab, with imaginary modes and those under 50 cm⁻¹ raised to that, which understates the entropy of what is loosely bound.", "°C": [200, 300, 400], "forward": {"rev-vdW-DF2_zero_point_change_to_the_top_eV": -0.06, "rev-vdW-DF2_prefactor_over_the_top_at_300_°C_per_s": "6.7e+12", "log10_rate_constant_per_s": {"rev-vdW-DF2": [7.6, 8.5, 9.2], "r²SCAN+rVV10": [5.5, 6.9, 7.8], "optB88-vdW": [7.0, 8.1, 8.9], "RPBE": [5.1, 6.5, 7.5], "range": [2.5, 2.0, 1.7], "range_without_RPBE": [2.1, 1.6, 1.4]}}, "backward": {"rev-vdW-DF2_zero_point_change_to_the_top_eV": -0.02, "rev-vdW-DF2_prefactor_over_the_top_at_300_°C_per_s": "1.7e+11", "log10_rate_constant_per_s": {"rev-vdW-DF2": [-12.9, -8.7, -5.7], "r²SCAN+rVV10": [-15.9, -11.2, -7.8], "optB88-vdW": [-12.9, -8.7, -5.7], "RPBE": [-16.5, -11.7, -8.2], "range": [3.6, 3.0, 2.5], "range_without_RPBE": [3.0, 2.5, 2.1]}}}, "in_rev-vdW-DF2": {"apart": {"Co(PF3)4*": "Co to 2 Co; P to 1 Co (×2)", "Co(PF3)3*": "Co to 4 Co; P to 1 Co (×3)", "PF3*": "P to 1 Co"}, "along_the_path": {"before": {"eV_against_the_top_on_the_structures_mesh": -0.33, "parting_Co1–P15_Å": 2.23, "bonded": "Co to 3 Co; F to 1 Co (×3); P to 1 Co (×3)"}, "top": {"eV_against_the_top_on_the_structures_mesh": 0.0, "parting_Co1–P15_Å": 2.83, "bonded": "Co to 3 Co; F to 1 Co (×2); P to 1 Co (×2); P to 3 Co"}, "after": {"eV_against_the_top_on_the_structures_mesh": -1.06, "parting_Co1–P15_Å": 4.22, "bonded": "Co to 3 Co; F to 1 Co (×2); P to 1 Co (×3)"}}, "at_the_top": {"bonds_to_the_slab_Å": {"Co1–Co(s)": [2.47, 2.49, 2.5], "F2–Co(s)": [2.12], "P3–Co(s)": [2.21], "P7–Co(s)": [2.21], "F8–Co(s)": [2.09], "P15–Co(s)": [2.22, 2.44, 2.56]}, "own_bonds_Å": {"Co1–P3": 2.21, "F2–P3": 1.77, "P3–F4": 1.6, "P3–F5": 1.59, "Co1–P7": 2.2, "F6–P7": 1.6, "P7–F8": 1.76, "P7–F9": 1.6, "Co1–P11": 2.12, "F10–P11": 1.57, "P11–F12": 1.57, "P11–F13": 1.57, "F14–P15": 1.6, "P15–F16": 1.66, "P15–F17": 1.6}, "bader_charge_e": -0.98, "bader_charges_e": {"Co1": 0.09, "F2": -0.76, "P3": 1.95, "F4": -0.79, "F5": -0.79, "F6": -0.79, "P7": 1.94, "F8": -0.76, "F9": -0.79, "F10": -0.78, "P11": 2.41, "F12": -0.78, "F13": -0.78, "F14": -0.8, "P15": 2.03, "F16": -0.79, "F17": -0.79}, "work_function_eV": {"clean": 5.22, "with_it": 5.86}, "d_band_centre_of_the_bonded_atoms_when_clean_eV": -1.39, "moment_of_the_cell_μB": {"clean": 165.6, "with_it": 163.74}, "largest_move_of_a_slab_atom_Å": 0.24, "wavenumbers_cm-1": "108i 27 39 40 45 51 62 89 94 98 105 107 108 125 137 151 158 160 165 175 179 187 207 213 240 263 274 294 324 336 350 363 369 372 378 402 415 470 485 490 498 587 731 732 752 768 776 791 844 851 853", "structure_Å": "Co1 0.00 0.00 2.20; F2 -3.09 2.46 1.99; P3 -1.72 1.38 2.28; F4 -1.06 2.61 3.05; F5 -2.64 0.71 3.40; F6 -1.88 -2.07 3.01; P7 -0.48 -2.15 2.25; F8 -0.87 -3.85 2.00; F9 0.52 -2.68 3.38; F10 -0.89 -0.73 5.16; P11 0.19 0.03 4.31; F12 1.46 -0.60 4.99; F13 0.17 1.38 5.11; F14 2.95 0.11 2.93; P15 2.50 1.31 1.98; F16 3.93 2.11 2.27; F17 1.78 2.25 3.05; Co(s) -1.30 0.75 0.20; Co(s) -0.06 -1.47 0.19; Co(s) 1.27 0.74 0.22; Co(s) -2.56 2.89 -0.02; Co(s) -1.31 -3.62 -0.03; Co(s) 3.70 0.68 -0.05; Co(s) 2.41 2.89 -0.04"}}, "notes": ["Whatever has over nine atoms other than H is in a wider cell than the rest. Each energy is taken against its own cell's clean slab."], "doubts": ["Some of these results are doubtful; see the notes after them."], "notes_on_the_results": {"doubts": ["Co(PF3)3* has a ligand that touches its Co only by another atom than the usual P, which is 3.38 Å away.", "Co(PF3)3* has a ligand that touches its Co only by another atom than the usual P, which is 3.38 Å away.", "Co(PF3)3* has a ligand that touches its Co only by another atom than the usual P, which is 2.81 Å away.", "Co(PF3)3* changes the cell's moment by -1.2 μB in rev-vdW-DF2, but by +2.4 in r²SCAN+rVV10, so their magnetic states may differ.", "Co(PF3)3* is 0.17 eV higher in rev-vdW-DF2 in the lowest pose found with no bond past the usual limit.", "The top changes the cell's moment by -1.9 μB in rev-vdW-DF2, but by +1.2 in r²SCAN+rVV10, so their magnetic states may differ."]}, "run_times": ["a search for a fragment's poses with the learned potential PET-MAD (117 atoms): 1,678 s on 16 vCPUs (Intel Xeon).", "a search for a step's saddles with the learned potential PET-MAD (117 atoms): 1,851 s on 16 vCPUs (AMD EPYC).", "rev-vdW-DF2 search for a saddle and its ends in our DFT code, with the learned potential PET-MAD choosing the steps, 2 runs (117 atoms): 2,702 to 6,356 s each on 16 vCPUs (Intel Xeon).", "rev-vdW-DF2 relaxation of a slab in our DFT code (100 atoms): 225 s on 16 vCPUs (AMD EPYC).", "rev-vdW-DF2 single point on a slab in our DFT code, with a search for lower electronic states, 3 runs (100 to 117 atoms): 552 to 1,098 s each on 16 vCPUs (Intel Xeon).", "r²SCAN+rVV10 single point on a slab in our DFT code, with a search for lower electronic states, 2 runs (100 to 117 atoms): 836 to 1,076 s each on 16 vCPUs (AMD EPYC, Intel Xeon).", "optB88-vdW single point on a slab in our DFT code, with a search for lower electronic states, 2 runs (100 to 117 atoms): 289 to 510 s each on 16 vCPUs (AMD EPYC).", "RPBE single point on a slab in our DFT code, with a search for lower electronic states, 2 runs (100 to 117 atoms): 297 to 391 s each on 16 vCPUs (AMD EPYC, Intel Xeon).", "searches for saddles and their ends with a learned potential, and not DFT (117 atoms): 46 s on one shared H100.", "rev-vdW-DF2 force constants of an adsorbate by finite differences in our DFT code, 3 runs (117 atoms): 1,630 to 3,456 s each on 16 vCPUs (AMD EPYC, Intel Xeon)."]}